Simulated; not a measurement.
{"material": "amorphous Al₆₉Si₃₁ oxide", "family": "optical oxide films and glasses", "design": {"base": "Al", "second": "Si", "second_percent": 31, "third": null, "third_percent": 0, "fourth": null, "fourth_percent": 0}, "nominal_atomic_percent": {"Al": 25.99, "O": 62.34, "Si": 11.68}, "method": "One cell of this glass, which learned potentials quenched from the melt and DFT then relaxed. One cell's values scatter about the glass's. Springs kept the hot anions from pairing. So fast a quench leaves more disorder than a real glass has, and the composition may really crystallise or unmix. VASP then calculated the cells in r²SCAN+rVV10 at one k-point, without spin. A cell counts as relaxed if no force is over 0.15 eV/Å. A learned potential proposes how the ions follow a strain or a field, and directions in which it slides are pinned. That can leave one cell's modulus a fifth too high. The moduli are Voigt's averages, an upper bound. Neighbours are counted within 1.32 times the cation's usual distance to its three nearest anions, and their means are over the cations. The mean bond length averages each kind of bond's median. The formation energy is from the elements' crystals and molecules, whose runs had their own cutoff and k-meshes, with no correction. The electrons' responses are plain r²SCAN's. The spectrum is of independent electrons on a finer mesh, with the empty bands raised by HSE06's shift. Tauc's line is fitted where α is 30,000 to 200,000 per cm, and no gap is given where it ends well below the cells' lowest transitions. The index is at 633 nm, from ε∞ in a finite field, with that spectrum's dispersion.", "check_against_measurements": {"summary": "Against measurements on dense films and bulk glasses of oxides and oxynitrides, this method's mean error, and its root-mean-square error in a change, were: density 1% low and 5% (45 cases); Young's modulus 18% low and 21% (29 cases); index 1% high and 3% (34 cases); dielectric constant κ 3% low and 37% (76 cases); Tauc gap 13% low and 23% (31 cases, and 1 with no value). Over amorphous materials of all sorts, they were 1% high and 2% for 50 bond lengths, and 1% high and 13% for 53 coordination numbers. No formation energy or thermal conductivity was compared.", "properties": {"density": {"bar": "met", "least_change_taken_as_resolved": "12%"}, "Young's modulus": {"bar": "missed, with an error in a change of 21% (23% among films), against a bar of 11% and 64% for predicting no change", "least_change_taken_as_resolved": "26%"}, "refractive index": {"bar": "missed, with an error in a change of 4.1% among films, against a bar of 3.5% and 19% for predicting no change", "least_change_taken_as_resolved": "7%"}, "dielectric constant κ": {"bar": "missed, with an error in a change of 37% (45% among films), against a bar of 15% and 90% for predicting no change", "least_change_taken_as_resolved": "57%"}, "Tauc gap": {"bar": "missed, with an error in a change of 23%, against a bar of 9% and 39% for predicting no change", "least_change_taken_as_resolved": "26%"}, "mean bond length": {"bar": "missed, with an error in a change of 2.7% among films, against a bar of 2% and 22% for predicting no change", "least_change_taken_as_resolved": "4%"}, "mean coordination number": {"bar": "missed, with an error in a change of 13% (15% among films), against a bar of 10% and 69% for predicting no change", "least_change_taken_as_resolved": "17%"}}}, "atoms_in_the_cell": {"Al": 26, "O": 63, "Si": 12}, "density_g_per_cm3": 2.983, "youngs_modulus_gpa": 131.356, "mean_coordination": 4.395, "mean_bond_length_angstrom": 1.759, "formation_energy_ev_per_atom": -3.12, "static_dielectric_constant": 7.81, "refractive_index": 1.633, "tauc_gap_ev": 5.974, "bulk_modulus_gpa": 88.325, "shear_modulus_gpa": 52.453, "electronic_dielectric_constant": 2.63, "hse06_gap_between_levels_at_gamma_ev": 5.869, "failures": [], "structure_from_the_learned_potential": {"cubic_cell_side_angstrom": 10.462, "positions_angstrom": {"Al": [[2.47, 4.036, 0.882], [6.907, 8.3, 3.845], [8.0, 3.518, 9.65], [2.059, 1.368, 2.224], [5.521, 4.191, 6.022], [5.202, 0.589, 2.875], [0.975, 6.34, 10.458], [1.128, 8.305, 6.204], [2.928, 3.781, 4.036], [4.08, 6.444, 9.826], [8.556, 9.528, 9.433], [4.6, 8.554, 1.613], [1.699, 9.156, 1.087], [4.155, 0.323, 10.361], [8.876, 4.061, 4.846], [5.675, 9.828, 5.809], [1.016, 0.504, 7.758], [10.063, 8.73, 3.65], [8.181, 5.273, 7.166], [4.195, 0.823, 7.643], [7.666, 5.588, 2.805], [5.132, 6.09, 3.68], [2.734, 8.548, 8.779], [9.57, 0.307, 1.963], [2.718, 0.63, 4.81], [7.091, 6.515, 9.718]], "O": [[9.517, 3.082, 10.217], [2.113, 8.983, 4.829], [8.22, 7.85, 9.92], [7.792, 6.402, 1.215], [9.062, 9.543, 0.728], [2.5, 1.607, 7.703], [5.577, 5.528, 10.186], [1.567, 9.259, 7.607], [6.88, 6.433, 4.186], [0.427, 5.727, 8.886], [6.925, 3.462, 0.727], [1.696, 2.939, 10.232], [3.507, 0.698, 3.241], [4.566, 4.442, 4.516], [7.306, 0.21, 9.568], [5.734, 5.129, 2.277], [5.135, 10.222, 1.29], [0.502, 9.503, 2.297], [0.917, 7.206, 3.5], [5.863, 2.163, 2.774], [5.929, 9.948, 4.02], [7.83, 3.82, 3.188], [2.688, 5.633, 0.002], [2.669, 2.521, 5.289], [1.247, 6.65, 6.555], [3.532, 6.73, 4.059], [7.427, 8.969, 5.529], [2.575, 0.259, 0.773], [1.51, 4.774, 4.212], [1.917, 4.208, 7.241], [9.605, 2.529, 4.761], [8.23, 1.423, 1.892], [9.472, 5.441, 3.658], [6.025, 0.49, 7.222], [7.87, 5.112, 8.91], [3.992, 0.242, 5.956], [1.242, 1.091, 3.842], [6.102, 7.436, 8.584], [7.374, 4.218, 5.921], [9.803, 4.72, 6.596], [2.905, 8.478, 2.275], [4.194, 3.554, 0.642], [9.016, 9.387, 7.739], [3.607, 7.088, 8.191], [8.512, 8.218, 2.828], [0.432, 0.652, 6.135], [0.373, 1.46, 1.377], [5.388, 5.681, 6.849], [7.282, 2.579, 8.402], [5.577, 7.747, 2.736], [1.019, 5.124, 1.646], [4.999, 8.271, 6.247], [4.257, 7.997, 0.064], [5.019, 1.471, 9.274], [10.256, 7.173, 1.029], [3.727, 9.975, 8.829], [8.318, 6.952, 6.929], [9.958, 8.446, 5.459], [1.644, 8.145, 10.111], [4.476, 3.053, 6.997], [2.566, 3.068, 2.453], [0.193, 0.899, 9.225], [9.431, 0.033, 3.864]], "Si": [[0.328, 2.133, 10.311], [2.846, 2.985, 6.853], [7.289, 2.614, 2.239], [10.316, 1.135, 4.71], [0.593, 5.548, 3.17], [0.724, 5.353, 7.344], [8.798, 7.817, 1.069], [5.104, 7.155, 7.366], [2.469, 7.826, 3.713], [8.621, 8.437, 6.501], [6.536, 1.197, 8.625], [5.497, 4.362, 0.884]]}}, "structure_relaxed_by_dft": {"cubic_cell_side_angstrom": 10.444, "positions_angstrom": {"Al": [[2.47, 4.028, 0.872], [6.895, 8.288, 3.84], [7.984, 3.517, 9.635], [2.061, 1.359, 2.226], [5.512, 4.17, 6.02], [5.194, 0.595, 2.869], [0.982, 6.329, 0.002], [1.13, 8.294, 6.196], [2.92, 3.771, 4.03], [4.087, 6.444, 9.801], [8.554, 9.516, 9.421], [4.591, 8.544, 1.609], [1.691, 9.139, 1.086], [4.153, 0.326, 10.337], [8.856, 4.062, 4.834], [5.668, 9.816, 5.796], [0.998, 0.499, 7.749], [10.044, 8.712, 3.644], [8.162, 5.267, 7.154], [4.188, 0.834, 7.626], [7.659, 5.586, 2.8], [5.125, 6.075, 3.682], [2.728, 8.543, 8.768], [9.559, 0.308, 1.966], [2.712, 0.623, 4.804], [7.081, 6.505, 9.711]], "O": [[9.499, 3.091, 10.212], [2.117, 8.971, 4.824], [8.216, 7.838, 9.896], [7.777, 6.387, 1.204], [9.065, 9.53, 0.724], [2.482, 1.594, 7.687], [5.568, 5.524, 10.177], [1.56, 9.245, 7.598], [6.868, 6.422, 4.185], [0.423, 5.72, 8.875], [6.916, 3.459, 0.725], [1.696, 2.941, 10.197], [3.501, 0.694, 3.236], [4.558, 4.424, 4.516], [7.277, 0.186, 9.563], [5.717, 5.117, 2.278], [5.129, 10.214, 1.286], [0.508, 9.493, 2.306], [0.914, 7.195, 3.494], [5.852, 2.169, 2.773], [5.927, 9.937, 4.007], [7.828, 3.819, 3.173], [2.701, 5.632, 0.01], [2.662, 2.509, 5.277], [1.252, 6.638, 6.534], [3.519, 6.699, 4.046], [7.417, 8.958, 5.52], [2.572, 0.256, 0.77], [1.498, 4.757, 4.21], [1.912, 4.202, 7.232], [9.582, 2.532, 4.751], [8.217, 1.416, 1.879], [9.451, 5.443, 3.65], [6.021, 0.488, 7.204], [7.851, 5.106, 8.894], [3.987, 0.237, 5.944], [1.236, 1.085, 3.838], [6.075, 7.419, 8.581], [7.358, 4.208, 5.911], [9.784, 4.714, 6.585], [2.899, 8.459, 2.267], [4.188, 3.528, 0.628], [9.017, 9.38, 7.729], [3.589, 7.082, 8.169], [8.492, 8.201, 2.819], [0.42, 0.65, 6.13], [0.377, 1.465, 1.383], [5.368, 5.657, 6.848], [7.294, 2.562, 8.382], [5.559, 7.735, 2.738], [1.024, 5.111, 1.639], [4.999, 8.248, 6.217], [4.238, 8.002, 0.057], [5.015, 1.478, 9.254], [10.251, 7.155, 1.045], [3.728, 9.964, 8.806], [8.309, 6.942, 6.914], [9.95, 8.436, 5.448], [1.631, 8.134, 10.092], [4.468, 3.026, 6.99], [2.562, 3.065, 2.442], [0.178, 0.897, 9.219], [9.401, 0.034, 3.858]], "Si": [[0.327, 2.137, 10.298], [2.833, 2.974, 6.844], [7.281, 2.611, 2.229], [10.289, 1.136, 4.703], [0.59, 5.538, 3.162], [0.722, 5.348, 7.331], [8.792, 7.804, 1.064], [5.089, 7.14, 7.347], [2.465, 7.81, 3.706], [8.613, 8.429, 6.489], [6.533, 1.187, 8.609], [5.482, 4.351, 0.885]]}}, "run_times": ["melt and quench on the learned potential PET-MAD-S 1.6, 6 runs (98 to 101 atoms): 2,888 to 3,543 s each on 4 vCPUs (Intel Xeon).", "r²SCAN+rVV10 relaxation in VASP, 6 runs (98 to 101 atoms): 196 to 472 s each on 16 vCPUs (AMD EPYC, Intel Xeon).", "r²SCAN response to a field in VASP, 4 runs (98 to 101 atoms): 432 to 685 s each on 16 vCPUs (AMD EPYC, Intel Xeon).", "r²SCAN+rVV10 force constants in VASP, 4 runs (98 to 101 atoms): 333 to 536 s each on 16 vCPUs (AMD EPYC, Intel Xeon).", "r²SCAN+rVV10 elastic constants in VASP, 5 runs (98 to 101 atoms): 475 to 720 s each on 16 vCPUs (AMD EPYC, Intel Xeon).", "HSE06 levels in VASP, 4 runs (98 to 101 atoms): 95 to 150 s each on 16 vCPUs (AMD EPYC, Intel Xeon).", "r²SCAN optical spectrum in VASP, 4 runs (98 to 101 atoms): 277 to 398 s each on 16 vCPUs (Intel Xeon).", "r²SCAN response to a field in VASP (again, by damped steps, as the Born charges had missed their sum rule) (101 atoms): 939 s on 16 vCPUs (Intel Xeon).", "r²SCAN+rVV10 elastic constants in VASP, with no result: 821 s on 16 vCPUs (AMD EPYC)."]}